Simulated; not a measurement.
{"formula": "SmMnB4", "space_group": "Pbam", "property": "altermagnetism and spin splitting", "method": {"name": "r²SCAN", "program": "our DFT code", "known_error": "Its classing of a given order agreed with a second analysis for all 137 antiferromagnets in our tests, so it is as sure as the calculated order and structure."}, "notes": ["The class leaves out the moments of the 4f electrons that are held in the core, and so holds only while those have no order of their own.", "The remaining notes are on the crystal's structure and ground state.", "Sm is calculated as trivalent, with its 4f electrons held in the core, so their moment and levels are left out. Its PAW file is pslibrary's, regenerated with an added f projector that was set by agreement with VASP.", "r²SCAN can give a metal moments that are too large, or that the real one lacks, and can choose the wrong order."], "caution": "Some of these results are doubtful; see the notes after them.", "values": {"is_altermagnet_without_4f_moments": false, "largest_spin_moment_within_a_sphere_without_4f_moments_μB": 2.42, "best_other_order_less_best_altermagnet_meV_per_magnetic_atom": -3.7}, "structure": {"cell": {"a": 6.009, "b": 11.653, "c": 3.481}, "sites": [["Sm", "4g", 0.1259, 0.1511, 0], ["Mn", "4g", 0.132, 0.4143, 0], ["B", "4h", 0.023, 0.6893, 0.5], ["B", "4h", 0.1114, 0.5459, 0.5], ["B", "4h", 0.1395, 0.9672, 0.5], ["B", "4h", 0.218, 0.8159, 0.5]], "relaxed_in": "r²SCAN", "starting_structure": "a calculated one from the Materials Project"}, "ground_state": {"method": "r²SCAN", "program": "our DFT code", "energy_above_hull_meV_per_atom": 0, "magnetic_order_without_4f_moments": "antiferromagnetic"}, "notes_on_the_results": {"notes": ["In the calculated order, spins are parallel out to 4.32 Å, and opposed in 2/3 of the Mn–Mn pairs at 4.86 Å and in 7/10 at 5.99 Å. The real crystal's pattern can be another.", "It isn't an altermagnet, since a translation takes one spin's atoms to the other's, which makes the two spins' bands the same at every k-point. Of the orders that were searched, the best altermagnet lies within 4 meV per Mn of it, which is too close to rank. That compares the best order of each sort on the structure and k-points of the search's rougher runs, and so leaves out what each gains by relaxing. The two oppose about the same shares of the near pairs of spins, so a list of orders by those shares may show them as one.", "The remaining notes are on the crystal's structure and ground state.", "Learned potentials relaxed some other structures of this formula and put them higher, and DFT didn't calculate them, so one may still be lower."]}}